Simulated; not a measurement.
{"formula": "Li3Mn(HPO4)(PO4)", "space_group": "P2_1", "property": "magnetic ordering temperature, exchange couplings and magnons", "method": {"name": "r²SCAN+U (U = 1.7 eV on Mn) fit to collinear orders' energies, with a classical Monte Carlo", "program": "The DFT code and UppASD 6.0.2", "known_error": "On oxides and fluorides with a U it was mostly too low, and came within a quarter of the measured ordering temperature for 7 of 9 in our first test but only 1 of 11 in a second, where it gave 0.1 to 2 times the measured one, and it was far too high for a ferromagnetic iodide."}, "notes": ["These values belong to the calculated collinear order, which may well not be the real one, and another order would have others.", "The couplings are from the energies of collinear orders, with the relaxed crystal held. 17 runs were made, in cells of up to 60 atoms. The k-meshes have 16 to 36 points.", "The Curie–Weiss temperature is much rougher than an ordering temperature, and can have the wrong sign where couplings compete.", "A coupling's neighbours are the number of such pairs that an atom of its first site has, on average.", "With the same couplings, quantum spins S would have mean-field and Curie–Weiss temperatures (S + 1)/S times as large as these classical ones.", "With a U the couplings and magnons may still be too strong. Classical spins order too low, which can hide that in the temperature.", "The remaining notes are on the crystal's structure and ground state.", "In our tests on oxides of divalent Mn or Ni, the gap in r²SCAN with a U was mostly too narrow, by up to 1.8 eV.", "r²SCAN+U can choose the wrong magnetic order, or give one to a crystal that really has none."], "caution": "Some of these results are doubtful; see the notes after them.", "structure": {"cell": {"a": 4.985, "b": 8.357, "c": 7.514, "beta": 104.05}, "sites": [["Li", "2a", 0.0653, 0, 0.3058], ["Li", "2a", 0.137, 0.1553, 0.6223], ["Li", "2a", 0.3935, 0.4812, 0.9733], ["Mn", "2a", 0.2355, 0.8084, 0.7366], ["H", "2a", 0.3204, 0.8278, 0.2242], ["P", "2a", 0.1231, 0.1808, 0.9696], ["P", "2a", 0.3774, 0.4463, 0.5384], ["O", "2a", 0.0312, 0.7832, 0.1951], ["O", "2a", 0.0767, 0.6305, 0.9115], ["O", "2a", 0.1843, 0.3167, 0.4399], ["O", "2a", 0.2102, 0.5957, 0.5582], ["O", "2a", 0.2344, 0.0337, 0.8853], ["O", "2a", 0.3645, 0.2767, 0.0862], ["O", "2a", 0.3691, 0.9746, 0.538], ["O", "2a", 0.4944, 0.3904, 0.7466]], "relaxed_in": "r²SCAN+U (U = 1.7 eV on Mn)", "starting_structure": "a calculated one from the Alexandria database"}, "values": {"neel_temperature_K": null, "mean_field_temperature_K": null, "curie_weiss_temperature_K": -2.0, "model_keeps_the_order": null, "magnon_bandwidth_meV": null, "mean_spins_with_what_they_induce_μB": {"Mn": 5.0}, "chief_couplings": [{"pair": "Mn–Mn", "distance_Å": 4.98, "neighbours": 2, "spins": "parallel", "J_meV": 0.03}, {"pair": "Mn–Mn", "distance_Å": 5.62, "neighbours": 2, "spins": "opposed", "J_meV": 0.03}, {"pair": "Mn–Mn", "distance_Å": 5.92, "neighbours": 2, "spins": "opposed", "J_meV": -0.18}, {"pair": "Mn–Mn", "distance_Å": 6.45, "neighbours": 2, "spins": "opposed", "J_meV": -0.03}, {"pair": "Mn–Mn", "distance_Å": 6.57, "neighbours": 2, "spins": "opposed", "J_meV": -0.12}]}, "ground_state": {"method": "r²SCAN+U", "program": "dft", "energy_above_hull_meV_per_atom": 34, "magnetic_order": "antiferromagnetic"}, "notes_on_the_results": {"notes": ["They are fitted to E = −Σ J e·e over pairs of unit vectors, so a positive J favours parallel spins. There are 7 couplings, out to 7.9 Å, which take in those of longer bonds. Of the couplings, 2 are too small to tell from none, and taken as none. The fit misses the energies by 0.00 meV per spin, where those energies span 0.60 meV per spin.", "All of one atom's couplings add up to: Mn +0.66 meV. In such a sum each counts as positive where it favours this order. In the model, parallel spins lie 0.59 meV per spin above this order, with the structure held.", "Cooled in UppASD, the model ends in a spiral or canted state, 0.01 meV per spin below this order. That gain is 2.2% of the cooled state's energy. In that state the Mn–Mn pairs at 5.62 Å that are opposed in this order have a mean cosine of +0.39, and the Mn–Mn pairs at 6.45 Å that are opposed in this order have a mean cosine of +0.11. The gain is under twice what the fit misses its own energies by, so it doesn't show which state is really lower.", "In a classical Monte Carlo (UppASD) the cooled state orders at 1.4 K, against 2.6 K in mean field. Since that state isn't the collinear order that was calculated, neither of its temperatures is given as a value."]}, "run_times": {"this_property": ["r²SCAN+U single point, 17 runs (spin-polarised): from 15 s (60 atoms, 16 k-points) to 51 s (60 atoms, 20 k-points) on 16 vCPUs, summing to 7.8 min.", "UppASD, classical Heisenberg Monte Carlo temperature scan with the model's ground state (2 spins and 10 couplings per cell, supercells of some thousands of spins): 29 s on 16 vCPUs (Intel Xeon).", "Together these used 2.2 vCPU-hours."]}}